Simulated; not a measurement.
{"formula": "Ti2Co3In", "space_group": "P4/mmm", "property": "magnetic ground state among collinear orders", "method": {"name": "r²SCAN", "program": "dft", "known_error": "On metals of V to Ni other than oxides and halides in our tests, it told rightly whether a magnet has a net moment or is an antiferromagnet in 82 of 96, made strong magnets' net moments 14% too large on average, and gave moments to 13 of 22 that have no magnetic order. Its competing phases and elements may have used any of our builds. Put on one zero, their energies agreed within 0.13 meV per atom in nine of ten, but about one magnetic run in fifty ended in another state."}, "notes": ["The moments are spins alone, and a site's is that within a sphere whose radius is about 0.4 of its atom's shortest bond.", "A label such as Co1 counts that element's sites, in the structure's order.", "Moments that are too large can reverse the polarisation's sign, as they do in iron.", "r²SCAN puts the magnetic metals Cr, Fe and Co too low in energy beside many of their compounds, so one that has been made can seem unstable, most of all where that element is among its competing phases.", "In our tests r²SCAN made most magnetic metals' net moments too large, a few by over half. A weak moment can be several times too large, and even a large one may not be real."], "caution": "Some of these results are doubtful; see the notes after them.", "structure": {"cell": {"a": 3.037, "c": 9.075}, "sites": [["Ti", "2g", 0, 0, 0.1637], ["Co", "1c", 0.5, 0.5, 0], ["Co", "2h", 0.5, 0.5, 0.3062], ["In", "1b", 0, 0, 0.5]], "relaxed_in": "r²SCAN", "starting_structure": "a calculated one from the Alexandria database"}, "values": {"magnetic_order": "ferrimagnetic", "kind_of_order_is_decided_in_this_method": false, "net_moment_μB_per_formula_unit": 1.08, "magnetisation_T": 0.15, "site_moments_μB": {"Ti": -0.07, "Co1": -1.29, "Co2": 1.29}, "spin_polarisation_at_fermi_level_percent": -53, "list_of_orders": [{"order": "parallel spins", "energy_meV_per_magnetic_atom": 0}, {"order": "the ground state's order (spins opposed in all of the Co1–Co2 pairs at 2.82 Å, none of the Co1–Co1 pairs at 3.02 Å and none of the Co2–Co2 pairs at 3.49 Å)", "energy_meV_per_magnetic_atom": 4.2}, {"order": "spins opposed in half of the Co1–Co2 pairs at 2.82 Å, none of the Co1–Co1 pairs at 3.02 Å and none of the Co2–Co2 pairs at 3.49 Å", "energy_meV_per_magnetic_atom": 9.2}]}, "ground_state": {"method": "r²SCAN", "program": "dft", "energy_above_hull_meV_per_atom": 35}, "notes_on_the_results": {"notes": ["By their coarse meshes of k-points, the list's energies can be several meV off.", "The polarisation is averaged over about 0.1 eV, and is negative since it favours the minority spin.", "Another structure of this formula, one built by analogy with a form of Ti₂Co₃Ga, in space group P-3m1, lies 23 meV per atom below the crystal.", "The magnetic order is undecided, since the lowest states are too close to rank with confidence. One of them has a net moment of 2.3 μB per formula unit, and the values are for another. Spins are opposed in all of the Co1–Co2 pairs at 2.78 Å and in none of the Co1–Co1 pairs at 3.04 Å.", "This is the lowest state found from 17 collinear starts. The list's distances and energies, per Co, are from rougher runs with fewer k-points, on the structure relaxed from parallel spins. With the two compared states relaxed and with the full k-points, this state lies 0.4 meV per Co below parallel spins. The list leaves out further states, from +36 up."]}}